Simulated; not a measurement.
{"material": "amorphous Er₀.₇Zn₀.₃O₁.₃₅ on Si", "family": "amorphous insulators on silicon, germanium and other cubic channels", "design": {"channel": "Si", "host": "Er", "guest": "Zn", "share": 0.3, "nitrogen": 0}, "what": "one periodic stack of amorphous Er₀.₇Zn₀.₃O₁.₃₅ and Si(001), with two interfaces", "formula": "Er36Zn15O85Si88", "method": "A stack is periodic, with two abrupt interfaces on Si(001), and has no native oxide, interlayer, hydrogen or fixed charge. The insulator has just enough extra anions to take the electrons of the faces' cut bonds. The insulator was melted and quenched between the faces by the learned potential PET-MAD, with every mass set to 25 u, under restraints that keep the channel whole, its back bonds free of anions, the anions apart and the film unpolarised. Then r²SCAN relaxed it for up to about eight steps at one k-point, with the channel's inner planes held, and lined up the two sides by the potentials at their atoms. The insulator's edges are medians over 6 cells of the glass alone, which PET-MAD quenched and r²SCAN relaxed. They are from PBE0 with 1/ε∞ of exact exchange, in one snapshot of PET-MAD's zero-point and 300 K vibrations. The channel's edges are HSE06's at r²SCAN's lattice, with the valence edge raised as spin–orbit coupling raises r²SCAN's. The code is our DFT code, but for the channel's lattice and spin–orbit shift and the glass's ε∞, which are VASP's.", "check_against_measurements": {"summary": "This method failed its check, against internal photoemission from one group on 12 channels and photoemission from seven groups on silicon. Between channels, a change in the insulator's conduction edge over the channel's valence edge was 0.68 eV off (root mean square), where 0.5 was allowed and predicting no change gives 0.70. A change of insulator was 0.69 eV off for electrons, against 0.64, and 0.87 for holes, against 0.92. Without silica, both were about twice as far off as predicting no change. Against internal photoemission, the conduction edges of insulators other than silica lay 0.5 eV too low on silicon, on average, and 0.5 eV too high on germanium. Barriers for holes were 0.7 eV too high on average, and Al₂O₃'s and HfO₂'s on silicon 0.9 to 2.3 eV too high. Nine of the alloy channels weren't compared, SiGe among them. The channel's gap, which the barrier for electrons subtracts, is unchecked, as are the density, the permittivity and the bonds.", "properties": {}}, "known_limit": "Where our DFT code holds a lanthanide's 4f shell in the core, it uses pslibrary's PAW files with an added f projector. That projector was set by agreement with VASP, so a repeat in VASP isn't wholly independent.", "caveats": ["The potential feels no long-range field, and it sets where the ions near the interface end up, and so the interface's dipole. Melting eight pairs again in r²SCAN moved their mean barriers by up to 0.7 eV, and the standard errors leave that out.", "A stack has a gap if r²SCAN gives it over 0.3 eV at its one k-point. The others are averaged in, and the mean is unsound if they are the majority.", "The learned potential treated Er as Y. DFT has Er with its 4f shell in the core, so the edges leave out any 4f levels.", "By our own rule, a cell is partly crystallised if its cations' strongest Bragg peak is over half a perfect crystal's. Glassy ones have 0.15 to 0.4 of it, and some lie between.", "The hybrid's gaps of these glasses can miss those of real films by about 2 eV either way. Silica's is 9.9 eV against a measured 8.9 (Afanas'ev and Stesmans, 2000)."], "this_stack": {"electron_barrier_ev": 0.857, "hole_barrier_ev": 2.875, "r2scan_gap_at_one_k_point_ev": 1.163}, "mean_of_all_stacks": {"electron_barrier_ev": 0.82, "hole_barrier_ev": 2.91, "percent_with_a_gap": 100.0}, "partly_crystallised": false, "strongest_bragg_peak_of_the_cations": 0.337, "mean_atom_of_the_channel_faces": {"bonds_to_insulator_anions": 2.0, "bonds_to_insulator_cations": 0.062, "bonds_along_the_face": 0.0, "share_with_under_four_bonds": 0.0}, "largest_force_left_ev_angstrom": 0.261, "quench_ps": 13.8, "structure_from_learned_potential": {"lattice_angstrom": [[10.88, 0.0, 0.0], [0.0, 10.88, 0.0], [0.0, 0.0, 32.092]], "sites_fractional": [["Si", 0.9835, 0.982, 0.4261], ["Si", 0.2751, 0.2835, 0.427], ["Si", 0.9704, 0.4838, 0.4262], ["Si", 0.2639, 0.7767, 0.4233], ["Si", 0.4843, 0.9809, 0.4257], ["Si", 0.766, 0.2728, 0.4237], ["Si", 0.4788, 0.4997, 0.4214], ["Si", 0.7695, 0.7806, 0.4274], ["Si", 0.1237, 0.3804, 0.3848], ["Si", 0.3755, 0.1303, 0.3857], ["Si", 0.1246, 0.8828, 0.3813], ["Si", 0.3661, 0.6321, 0.3798], ["Si", 0.6258, 0.3842, 0.3823], ["Si", 0.8785, 0.1296, 0.3837], ["Si", 0.6279, 0.8799, 0.382], ["Si", 0.8709, 0.6309, 0.3843], ["Si", 0.004, 0.2515, 0.3405], ["Si", 0.2527, 0.0065, 0.34], ["Si", 0.0015, 0.7497, 0.3403], ["Si", 0.2454, 0.5008, 0.3391], ["Si", 0.5023, 0.251, 0.3408], ["Si", 0.7525, 0.0052, 0.3398], ["Si", 0.5025, 0.7522, 0.3393], ["Si", 0.7512, 0.5053, 0.3395], ["Si", 0.125, 0.125, 0.2966], ["Si", 0.375, 0.375, 0.2966], ["Si", 0.125, 0.625, 0.2966], ["Si", 0.375, 0.875, 0.2966], ["Si", 0.625, 0.125, 0.2966], ["Si", 0.875, 0.375, 0.2966], ["Si", 0.625, 0.625, 0.2966], ["Si", 0.875, 0.875, 0.2966], ["Si", 0.0, 0.0, 0.2543], ["Si", 0.25, 0.25, 0.2543], ["Si", 0.0, 0.5, 0.2543], ["Si", 0.25, 0.75, 0.2543], ["Si", 0.5, 0.0, 0.2543], ["Si", 0.75, 0.25, 0.2543], ["Si", 0.5, 0.5, 0.2543], ["Si", 0.75, 0.75, 0.2543], ["Si", 0.125, 0.375, 0.2119], ["Si", 0.375, 0.125, 0.2119], ["Si", 0.125, 0.875, 0.2119], ["Si", 0.375, 0.625, 0.2119], ["Si", 0.625, 0.375, 0.2119], ["Si", 0.875, 0.125, 0.2119], ["Si", 0.625, 0.875, 0.2119], ["Si", 0.875, 0.625, 0.2119], ["Si", 0.0, 0.25, 0.1695], ["Si", 0.25, 0.0, 0.1695], ["Si", 0.0, 0.75, 0.1695], ["Si", 0.25, 0.5, 0.1695], ["Si", 0.5, 0.25, 0.1695], ["Si", 0.75, 0.0, 0.1695], ["Si", 0.5, 0.75, 0.1695], ["Si", 0.75, 0.5, 0.1695], ["Si", 0.125, 0.125, 0.1271], ["Si", 0.375, 0.375, 0.1271], ["Si", 0.125, 0.625, 0.1271], ["Si", 0.375, 0.875, 0.1271], ["Si", 0.625, 0.125, 0.1271], ["Si", 0.875, 0.375, 0.1271], ["Si", 0.625, 0.625, 0.1271], ["Si", 0.875, 0.875, 0.1271], ["Si", 0.9981, 0.0005, 0.0831], ["Si", 0.2474, 0.2544, 0.0833], ["Si", 0.9953, 0.4992, 0.0834], ["Si", 0.2495, 0.7521, 0.0861], ["Si", 0.4923, 0.0044, 0.0845], ["Si", 0.7556, 0.2464, 0.0824], ["Si", 0.5054, 0.4898, 0.0849], ["Si", 0.7496, 0.7512, 0.0846], ["Si", 0.1119, 0.3679, 0.0395], ["Si", 0.3743, 0.1351, 0.0395], ["Si", 0.134, 0.882, 0.0425], ["Si", 0.3627, 0.6082, 0.0485], ["Si", 0.6352, 0.372, 0.0389], ["Si", 0.8698, 0.1145, 0.0362], ["Si", 0.6115, 0.8694, 0.0447], ["Si", 0.8764, 0.631, 0.0405], ["Si", 0.0128, 0.2224, 0.9927], ["Si", 0.2374, 0.0238, 0.9967], ["Si", 0.0257, 0.7421, 0.0015], ["Si", 0.2186, 0.5197, 0.0023], ["Si", 0.5272, 0.2296, 0.9966], ["Si", 0.7163, 0.9969, 0.998], ["Si", 0.4971, 0.7156, 0.0083], ["Si", 0.7311, 0.5295, 0.9973], ["O", 0.8748, 0.6334, 0.8524], ["O", 0.0991, 0.7054, 0.5471], ["O", 0.1049, 0.8165, 0.7096], ["O", 0.4276, 0.751, 0.9654], ["Er", 0.2803, 0.6522, 0.7501], ["Er", 0.2291, 0.8518, 0.8301], ["Er", 0.5185, 0.9017, 0.9289], ["Er", 0.5219, 0.7751, 0.4917], ["O", 0.8688, 0.9, 0.7114], ["O", 0.2276, 0.2498, 0.4726], ["O", 0.618, 0.6744, 0.64], ["Er", 0.2902, 0.6646, 0.9162], ["Zn", 0.1483, 0.6949, 0.6693], ["O", 0.3496, 0.8354, 0.7232], ["O", 0.5989, 0.542, 0.8081], ["Zn", 0.602, 0.2174, 0.9092], ["Er", 0.9978, 0.4758, 0.6427], ["Er", 0.9865, 0.922, 0.657], ["O", 0.3107, 0.8571, 0.5524], ["O", 0.7133, 0.3502, 0.7406], ["O", 0.0291, 0.3345, 0.862], ["O", 0.6759, 0.384, 0.5392], ["O", 0.472, 0.9703, 0.6406], ["O", 0.3233, 0.2815, 0.8763], ["O", 0.8009, 0.8542, 0.6251], ["Er", 0.2293, 0.318, 0.558], ["O", 0.123, 0.697, 0.7953], ["O", 0.5001, 0.2821, 0.9506], ["O", 0.2138, 0.5179, 0.8718], ["O", 0.344, 0.4788, 0.7793], ["Er", 0.3854, 0.1104, 0.8518], ["O", 0.3862, 0.3853, 0.4375], ["O", 0.7233, 0.2722, 0.8727], ["O", 0.6563, 0.055, 0.7777], ["O", 0.6063, 0.6194, 0.9925], ["O", 0.3443, 0.9977, 0.8009], ["Zn", 0.0884, 0.1744, 0.4951], ["O", 0.048, 0.02, 0.4705], ["O", 0.4117, 0.0826, 0.7282], ["Zn", 0.426, 0.441, 0.5028], ["O", 0.6757, 0.1071, 0.6781], ["O", 0.0136, 0.2933, 0.5321], ["Er", 0.2273, 0.9936, 0.7318], ["O", 0.6169, 0.8376, 0.7122], ["O", 0.8207, 0.5043, 0.6791], ["O", 0.2953, 0.6842, 0.6378], ["O", 0.6728, 0.8214, 0.8147], ["Er", 0.8662, 0.4312, 0.5199], ["O", 0.7275, 0.9214, 0.9553], ["O", 0.8894, 0.3351, 0.609], ["O", 0.1725, 0.0547, 0.8651], ["O", 0.705, 0.7443, 0.4708], ["O", 0.8655, 0.3792, 0.4421], ["Er", 0.6721, 0.0033, 0.6146], ["O", 0.0031, 0.9342, 0.5766], ["O", 0.8986, 0.9236, 0.8812], ["O", 0.287, 0.9708, 0.9531], ["Er", 0.4777, 0.1649, 0.6722], ["O", 0.0008, 0.5328, 0.4733], ["O", 0.4185, 0.3351, 0.7057], ["O", 0.2677, 0.5006, 0.5245], ["O", 0.1457, 0.7831, 0.8899], ["O", 0.8314, 0.6602, 0.7517], ["Er", 0.5002, 0.9114, 0.7648], ["O", 0.5369, 0.9994, 0.4727], ["Zn", 0.7207, 0.9922, 0.722], ["O", 0.1638, 0.5275, 0.6996], ["Er", 0.0614, 0.1518, 0.8144], ["Er", 0.1386, 0.8979, 0.525], ["Er", 0.9779, 0.8086, 0.7609], ["O", 0.387, 0.862, 0.4372], ["Er", 0.3089, 0.655, 0.5709], ["O", 0.1312, 0.6388, 0.987], ["O", 0.1821, 0.2205, 0.7604], ["O", 0.7637, 0.1248, 0.5635], ["Er", 0.354, 0.0262, 0.5877], ["Zn", 0.6033, 0.5797, 0.9251], ["O", 0.4627, 0.5637, 0.8914], ["Er", 0.5266, 0.4665, 0.7455], ["Zn", 0.1427, 0.6014, 0.4986], ["O", 0.435, 0.2867, 0.5325], ["O", 0.5652, 0.0548, 0.8821], ["O", 0.7108, 0.2123, 0.4644], ["Zn", 0.3642, 0.237, 0.758], ["O", 0.16, 0.0427, 0.6685], ["O", 0.881, 0.8776, 0.4386], ["O", 0.0879, 0.9639, 0.7853], ["Er", 0.7893, 0.2822, 0.6741], ["Er", 0.9612, 0.1382, 0.5787], ["O", 0.1752, 0.1073, 0.5511], ["O", 0.1726, 0.4293, 0.6114], ["Er", 0.9216, 0.745, 0.5796], ["Er", 0.6958, 0.2454, 0.7982], ["Er", 0.0417, 0.5381, 0.831], ["O", 0.9764, 0.8067, 0.9594], ["O", 0.4834, 0.2633, 0.8068], ["Er", 0.0833, 0.9506, 0.9151], ["O", 0.8649, 0.1364, 0.8157], ["Er", 0.5294, 0.7104, 0.8447], ["Er", 0.7675, 0.7159, 0.6824], ["O", 0.9826, 0.2819, 0.9471], ["O", 0.9975, 0.3225, 0.6913], ["Zn", 0.7549, 0.6466, 0.806], ["O", 0.9879, 0.4358, 0.7761], ["O", 0.4342, 0.4912, 0.5996], ["O", 0.5024, 0.5671, 0.4666], ["O", 0.9881, 0.6921, 0.6411], ["Er", 0.746, 0.9915, 0.8426], ["O", 0.1177, 0.1132, 0.9801], ["O", 0.6179, 0.3006, 0.631], ["O", 0.6409, 0.7513, 0.9035], ["Er", 0.5964, 0.1599, 0.5159], ["Er", 0.3287, 0.4683, 0.659], ["Zn", 0.1122, 0.3786, 0.7376], ["O", 0.7618, 0.5231, 0.9474], ["Er", 0.6229, 0.5646, 0.5848], ["Er", 0.4014, 0.4336, 0.8412], ["O", 0.3945, 0.8287, 0.8814], ["Er", 0.1745, 0.3526, 0.9095], ["O", 0.9161, 0.1099, 0.6449], ["O", 0.389, 0.7487, 0.7993], ["Zn", 0.7342, 0.2913, 0.5854], ["Zn", 0.8567, 0.4819, 0.7388], ["Zn", 0.8822, 0.3014, 0.8915], ["O", 0.8257, 0.5803, 0.5626], ["Zn", 0.4826, 0.3209, 0.5907], ["Er", 0.8405, 0.7522, 0.9086], ["O", 0.3525, 0.2203, 0.6161], ["O", 0.2055, 0.7455, 0.4686], ["O", 0.5069, 0.6815, 0.5479], ["O", 0.6132, 0.1058, 0.9856], ["O", 0.4363, 0.5937, 0.7055], ["O", 0.5349, 0.0332, 0.563], ["Er", 0.4631, 0.7771, 0.6695], ["O", 0.267, 0.4765, 0.9571], ["Zn", 0.0698, 0.1823, 0.6728]]}, "structure_after_r2scan": {"lattice_angstrom": [[10.88, 0.0, 0.0], [0.0, 10.88, 0.0], [0.0, 0.0, 32.092]], "sites_fractional": [["Si", 0.9888, 0.9748, 0.4285], ["Si", 0.2687, 0.2796, 0.4249], ["Si", 0.9777, 0.4906, 0.4244], ["Si", 0.2768, 0.777, 0.4266], ["Si", 0.4835, 0.9889, 0.4246], ["Si", 0.7708, 0.2738, 0.4239], ["Si", 0.4916, 0.4815, 0.4229], ["Si", 0.7567, 0.7914, 0.43], ["Si", 0.125, 0.3842, 0.3829], ["Si", 0.3693, 0.1287, 0.3839], ["Si", 0.1297, 0.8763, 0.3833], ["Si", 0.3798, 0.6295, 0.3843], ["Si", 0.628, 0.3733, 0.3802], ["Si", 0.8835, 0.1252, 0.3861], ["Si", 0.6256, 0.8857, 0.3814], ["Si", 0.8652, 0.6375, 0.3867], ["Si", 0.0032, 0.2514, 0.3406], ["Si", 0.2494, 0.0022, 0.3395], ["Si", 0.0001, 0.7497, 0.3411], ["Si", 0.2523, 0.5062, 0.34], ["Si", 0.4995, 0.2474, 0.3395], ["Si", 0.7546, 0.0067, 0.3399], ["Si", 0.5035, 0.7526, 0.3399], ["Si", 0.7525, 0.5051, 0.34], ["Si", 0.125, 0.125, 0.2966], ["Si", 0.375, 0.375, 0.2966], ["Si", 0.125, 0.625, 0.2966], ["Si", 0.375, 0.875, 0.2966], ["Si", 0.625, 0.125, 0.2966], ["Si", 0.875, 0.375, 0.2966], ["Si", 0.625, 0.625, 0.2966], ["Si", 0.875, 0.875, 0.2966], ["Si", 0.0, 0.0, 0.2543], ["Si", 0.25, 0.25, 0.2543], ["Si", 0.0, 0.5, 0.2543], ["Si", 0.25, 0.75, 0.2543], ["Si", 0.5, 0.0, 0.2543], ["Si", 0.75, 0.25, 0.2543], ["Si", 0.5, 0.5, 0.2543], ["Si", 0.75, 0.75, 0.2543], ["Si", 0.125, 0.375, 0.2119], ["Si", 0.375, 0.125, 0.2119], ["Si", 0.125, 0.875, 0.2119], ["Si", 0.375, 0.625, 0.2119], ["Si", 0.625, 0.375, 0.2119], ["Si", 0.875, 0.125, 0.2119], ["Si", 0.625, 0.875, 0.2119], ["Si", 0.875, 0.625, 0.2119], ["Si", 0.0, 0.25, 0.1695], ["Si", 0.25, 0.0, 0.1695], ["Si", 0.0, 0.75, 0.1695], ["Si", 0.25, 0.5, 0.1695], ["Si", 0.5, 0.25, 0.1695], ["Si", 0.75, 0.0, 0.1695], ["Si", 0.5, 0.75, 0.1695], ["Si", 0.75, 0.5, 0.1695], ["Si", 0.125, 0.125, 0.1271], ["Si", 0.375, 0.375, 0.1271], ["Si", 0.125, 0.625, 0.1271], ["Si", 0.375, 0.875, 0.1271], ["Si", 0.625, 0.125, 0.1271], ["Si", 0.875, 0.375, 0.1271], ["Si", 0.625, 0.625, 0.1271], ["Si", 0.875, 0.875, 0.1271], ["Si", 0.9981, 0.0003, 0.0831], ["Si", 0.2507, 0.251, 0.0823], ["Si", 0.9969, 0.4984, 0.0833], ["Si", 0.2502, 0.7505, 0.0857], ["Si", 0.4945, 0.0024, 0.0837], ["Si", 0.7557, 0.2449, 0.082], ["Si", 0.5053, 0.4901, 0.0845], ["Si", 0.7498, 0.7505, 0.0841], ["Si", 0.1149, 0.3674, 0.0392], ["Si", 0.3765, 0.1286, 0.0369], ["Si", 0.1298, 0.878, 0.0427], ["Si", 0.3643, 0.6081, 0.047], ["Si", 0.6338, 0.3704, 0.0385], ["Si", 0.8714, 0.1134, 0.0352], ["Si", 0.6126, 0.8678, 0.043], ["Si", 0.8771, 0.6298, 0.04], ["Si", 0.0168, 0.2236, 0.9924], ["Si", 0.2308, 0.0155, 0.9967], ["Si", 0.0268, 0.7372, 0.0001], ["Si", 0.2217, 0.5163, 0.0008], ["Si", 0.531, 0.2274, 0.9944], ["Si", 0.7198, 0.9943, 0.9964], ["Si", 0.4996, 0.7132, 0.0061], ["Si", 0.733, 0.5261, 0.9975], ["O", 0.894, 0.6215, 0.8512], ["O", 0.1241, 0.6951, 0.5483], ["O", 0.1288, 0.7956, 0.7074], ["O", 0.4342, 0.7467, 0.9618], ["Er", 0.3012, 0.639, 0.7485], ["Er", 0.25, 0.8365, 0.8279], ["Er", 0.5408, 0.8789, 0.924], ["Er", 0.5204, 0.844, 0.5084], ["O", 0.8922, 0.8781, 0.709], ["O", 0.2231, 0.2447, 0.4708], ["O", 0.6398, 0.6533, 0.639], ["Er", 0.3063, 0.6513, 0.9131], ["Zn", 0.1741, 0.6764, 0.6664], ["O", 0.3724, 0.8197, 0.72], ["O", 0.6182, 0.5331, 0.8056], ["Zn", 0.6164, 0.1933, 0.9105], ["Er", 0.0284, 0.4518, 0.6499], ["Er", 0.0081, 0.8982, 0.6549], ["O", 0.332, 0.8595, 0.5468], ["O", 0.7296, 0.3358, 0.7423], ["O", 0.0435, 0.3216, 0.8606], ["O", 0.6788, 0.3679, 0.5481], ["O", 0.5053, 0.9574, 0.6372], ["O", 0.3236, 0.263, 0.8726], ["O", 0.8244, 0.829, 0.6247], ["Er", 0.2662, 0.3001, 0.5646], ["O", 0.1453, 0.6827, 0.7933], ["O", 0.5086, 0.2777, 0.9474], ["O", 0.2303, 0.5019, 0.8695], ["O", 0.3647, 0.4685, 0.7789], ["Er", 0.3986, 0.0967, 0.8491], ["O", 0.3819, 0.378, 0.4351], ["O", 0.7424, 0.2287, 0.8717], ["O", 0.6718, 0.0391, 0.7763], ["O", 0.6087, 0.616, 0.9904], ["O", 0.3648, 0.9823, 0.7982], ["Zn", 0.089, 0.1732, 0.4969], ["O", 0.0565, 0.0079, 0.4733], ["O", 0.431, 0.0649, 0.7248], ["Zn", 0.4303, 0.4132, 0.5009], ["O", 0.699, 0.0908, 0.6794], ["O", 0.9726, 0.2692, 0.5278], ["Er", 0.2497, 0.974, 0.7292], ["O", 0.6382, 0.8189, 0.7104], ["O", 0.8458, 0.4875, 0.6811], ["O", 0.3226, 0.6694, 0.635], ["O", 0.6816, 0.8121, 0.8143], ["Er", 0.8491, 0.4117, 0.51], ["O", 0.7319, 0.9183, 0.9534], ["O", 0.9221, 0.3109, 0.6167], ["O", 0.1893, 0.0266, 0.8613], ["O", 0.6784, 0.7773, 0.4723], ["O", 0.8688, 0.3873, 0.4361], ["Er", 0.708, 0.987, 0.6183], ["O", 0.0173, 0.9151, 0.5751], ["O", 0.9086, 0.9043, 0.878], ["O", 0.2639, 0.9524, 0.9526], ["Er", 0.5064, 0.1529, 0.6714], ["O", 0.0097, 0.5223, 0.4732], ["O", 0.4413, 0.3204, 0.7047], ["O", 0.2803, 0.4821, 0.5267], ["O", 0.1603, 0.7619, 0.8858], ["O", 0.8516, 0.6512, 0.751], ["Er", 0.5183, 0.8955, 0.763], ["O", 0.5426, 0.0329, 0.4689], ["Zn", 0.7444, 0.9707, 0.7223], ["O", 0.1901, 0.5101, 0.6985], ["Er", 0.0813, 0.1259, 0.8127], ["Er", 0.1498, 0.8863, 0.5247], ["Er", 0.004, 0.7908, 0.7577], ["O", 0.3909, 0.8732, 0.4428], ["Er", 0.3308, 0.6423, 0.5683], ["O", 0.133, 0.6342, 0.987], ["O", 0.2039, 0.2038, 0.763], ["O", 0.772, 0.1134, 0.5686], ["Er", 0.3878, 0.0127, 0.587], ["Zn", 0.6127, 0.5633, 0.9234], ["O", 0.4752, 0.5478, 0.8879], ["Er", 0.5426, 0.452, 0.7465], ["Zn", 0.1538, 0.5846, 0.4994], ["O", 0.4517, 0.2615, 0.5333], ["O", 0.5707, 0.0366, 0.8803], ["O", 0.7308, 0.2444, 0.4715], ["Zn", 0.3853, 0.2164, 0.7562], ["O", 0.174, 0.0217, 0.6682], ["O", 0.8782, 0.8784, 0.4406], ["O", 0.1104, 0.9461, 0.7815], ["Er", 0.8068, 0.2718, 0.6781], ["Er", 0.9747, 0.1243, 0.5789], ["O", 0.1802, 0.115, 0.5543], ["O", 0.1988, 0.3979, 0.6176], ["Er", 0.9437, 0.7186, 0.5789], ["Er", 0.711, 0.2236, 0.7972], ["Er", 0.0604, 0.53, 0.8305], ["O", 0.9832, 0.794, 0.9556], ["O", 0.4994, 0.2481, 0.8068], ["Er", 0.0968, 0.925, 0.9114], ["O", 0.8842, 0.1164, 0.8124], ["Er", 0.5434, 0.6922, 0.8413], ["Er", 0.788, 0.6963, 0.6815], ["O", 0.9935, 0.2794, 0.9454], ["O", 0.014, 0.2968, 0.6964], ["Zn", 0.7722, 0.6407, 0.8048], ["O", 0.0127, 0.433, 0.7759], ["O", 0.4511, 0.4781, 0.5965], ["O", 0.5406, 0.5133, 0.4693], ["O", 0.0117, 0.6646, 0.6391], ["Er", 0.7606, 0.9806, 0.8414], ["O", 0.1225, 0.1168, 0.9817], ["O", 0.6442, 0.289, 0.6357], ["O", 0.6556, 0.7341, 0.9003], ["Er", 0.62, 0.1568, 0.5184], ["Er", 0.3563, 0.4574, 0.6591], ["Zn", 0.1331, 0.3578, 0.7402], ["O", 0.7687, 0.5145, 0.9478], ["Er", 0.6373, 0.5659, 0.5797], ["Er", 0.4077, 0.4152, 0.8408], ["O", 0.4084, 0.8073, 0.8782], ["Er", 0.1841, 0.3429, 0.9079], ["O", 0.9284, 0.0782, 0.6434], ["O", 0.4081, 0.737, 0.796], ["Zn", 0.7695, 0.2879, 0.5905], ["Zn", 0.8744, 0.4715, 0.7413], ["Zn", 0.8989, 0.2774, 0.8894], ["O", 0.8304, 0.5736, 0.5539], ["Zn", 0.5236, 0.3157, 0.5901], ["Er", 0.8532, 0.7352, 0.9056], ["O", 0.3928, 0.2004, 0.6137], ["O", 0.2119, 0.7395, 0.4705], ["O", 0.5167, 0.6882, 0.549], ["O", 0.6238, 0.1085, 0.9827], ["O", 0.4588, 0.5803, 0.7051], ["O", 0.558, 0.9904, 0.5537], ["Er", 0.4889, 0.7588, 0.6684], ["O", 0.2685, 0.4744, 0.9548], ["Zn", 0.0764, 0.1577, 0.6727]]}, "definitions": "The barrier for holes is the channel's valence edge less the insulator's, and that for electrons is the insulator's conduction edge less the channel's. By our own rule, the glass's valence edge passes over one filled level for every 20 anions, which in oxides usually puts it 0.2 to 0.7 eV under the highest, and with nitrogen can put it further. Its conduction edge passes over up to as many empty levels that are spread over fewer than ten atoms.", "run_times": ["r²SCAN and HSE06 on the channel's crystal in our DFT code (8 atoms): 26 s on 16 vCPUs (Intel Xeon).", "melt, quench and vibrations of the glass with PET-MAD, 6 runs (108 atoms): 1,760 to 2,204 s each on 4 vCPUs (AMD EPYC).", "r²SCAN relaxation of the glass in our DFT code, 6 runs (108 atoms): 135 to 1,040 s each on 16 vCPUs (AMD EPYC, Intel Xeon).", "levels of the glass in our DFT code, once with HSE06 and twice with dielectric-dependent PBE0, 6 runs (108 atoms): 291 to 541 s each on 16 vCPUs (AMD EPYC, Intel Xeon).", "melt and quench of the insulator on the channel with PET-MAD, 10 runs (224 atoms): 713 to 1,513 s each on 16 vCPUs (AMD EPYC, Intel Xeon).", "r²SCAN relaxation of the stack in our DFT code, 10 runs (224 atoms): 163 to 412 s each on 16 vCPUs (AMD EPYC, Intel Xeon)."]}